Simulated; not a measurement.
{"formula": "Ga2Si2O7", "space_group": "P2_1/c", "property": "point defect", "of": {"defect": "interstitial Si"}, "method": {"name": "r²SCAN supercell at one k-point, searched from several starting structures in PBEsol, corrected for its size, and set against HSE06's band edges", "program": "VASP 6.6.1, with our DFT code for the band edges and the permittivity, and pydefect 0.10.1 for the correction"}, "notes": ["Charges from +4 to −2 were calculated, in a supercell of 88 atoms whose images lie 9.9 Å apart. There, at one mean-value k-point, away from Γ, VASP relaxed 26 defect structures with PBEsol, and then, with r²SCAN, the best at each charge that the defect held. A relaxation stops, often at its first step in the second functional, once it is predicted to gain under 4 meV more in the first or 8 meV in the second, and that gain is counted. One that runs out of steps may have up to 50 meV left. The size correction (after Kumagai and Oba) uses a static permittivity of 6.6 to 10.4 by axis.", "Each charge's spin was chosen at a k-point that splits degenerate levels, and in PBEsol unless another came close there, so a higher one may be the true one. Only its likeliest places were calculated, so a lower one may have been missed. Only the nearest neighbours are listed, so longer bonds may be left out.", "The remaining notes are on the crystal's structure and ground state.", "The gap in r²SCAN is typically 20 to 30% too narrow, by our tests."], "caution": "Some of these results are doubtful; see the notes after them.", "values": {"stable_charges": null, "transition_levels": null, "formation_energy_with_fermi_level_at_valence_band_top_eV": null, "formation_energy_with_fermi_level_in_mid_gap_eV": null}, "structure": {"cell": {"a": 4.74, "b": 9.414, "c": 5.525, "beta": 102.31}, "sites": [["Ga", "4e", 0.3486, 0.1823, 0.6462], ["Si", "4e", 0.152, 0.6014, 0.3321], ["O", "2a", 0, 0, 0], ["O", "4e", 0.1029, 0.2091, 0.3102], ["O", "4e", 0.2991, 0.5085, 0.1506], ["O", "4e", 0.4044, 0.7018, 0.502]], "relaxed_in": "r²SCAN", "starting_structure": "a calculated one from the Alexandria database"}, "ground_state": {"method": "r²SCAN", "program": "our DFT code", "energy_above_hull_meV_per_atom": 32, "magnetic_order": "none"}, "notes_on_the_results": {"notes": ["The band edges are HSE06's, by our DFT code, 5.8 eV apart. Aligned by the mean electrostatic potential, HSE06's valence-band top lies 0.87 eV below r²SCAN's, and its conduction-band bottom 0.35 eV above r²SCAN's, whose gap is 4.61 eV with the supercell's settings. Unless it is said below, a deep level stays put while those edges move, so its depth changes by that edge's shift.", "The defect's levels aren't settled, since at a charge of −2 the whole cell rearranged. Started from the same rearrangement, the perfect supercell gains nothing that matters in PBEsol, so the rearrangement is the defect's own, and reaches too far for this cell.", "The study goes on without counting those runs of the defect, so none of the numbers below is settled. As the Fermi level rises through the gap, the defect's charge goes from +4 to +3, then +2, then 0, then −1. (+4/+3) lies 3.16 eV above the valence-band top and 2.67 eV below the conduction-band bottom. (+3/+2) lies 3.27 eV above the valence-band top and 2.56 eV below the conduction-band bottom. (+2/0) lies 4.07 eV above the valence-band top and 1.76 eV below the conduction-band bottom. It takes more than one electron at once (negative U), and there the charge +1 lies 0.14 eV higher. (0/−1) lies 5.79 eV above the valence-band top and 0.04 eV below the conduction-band bottom.", "At a charge of +2, it has 3 O at 1.64 to 1.76 Å, and one Ga atom has moved 0.8 Å away from it. At a charge of +3, with one unpaired electron and 53% of the atoms' spin on one Ga, it has 5 O at 1.62 to 1.94 Å, and one Ga atom has moved 1.3 Å away from it. At a charge of +4, it has 5 O at 1.61 to 1.92 Å, and one Ga atom has moved 1.2 Å away from it. At a charge of 0, it has 2 O at 1.64 to 1.67 Å, and 2 O atoms have moved 0.7 to 0.9 Å off their sites. At a charge of −1, with one unpaired electron and 62% of the atoms' spin on one Si and two Ga, it has 2 O at 1.68 to 1.72 Å, and 2 O atoms have moved 0.7 to 0.9 Å off their sites.", "Formation energy, not settled: 3.47 eV with the Fermi level in mid-gap (−8.19 eV at the valence-band top and 6.33 eV at the conduction-band bottom), under the conditions of growth that favour the defect most, with a chemical potential, counted from the element at 0 K, of −2.35 eV for Si, in equilibrium with solid Ga₂O₃ from the Materials Project, solid SiO₂ from the Materials Project and solid GaO from our own calculations. Under the conditions that favour it least, it costs 4.52 eV more. Where the energy is below zero, the defect would form until it had moved the Fermi level. These energies put the crystal 32 meV per atom above its competing phases of other formulas, so it is taken as level with them, which narrows the chemical potentials' range or fixes them.", "At a charge of +3 the defect can capture a hole from the valence-band top, which frees 3.16 eV. Its luminescence isn't settled, since its levels aren't, so these numbers are only for information. The atoms then move, by 3.5 amu^½ Å in mass-weighted distance, and give 1.42 eV to phonons, so the emission peaks at 1.74 eV. Of that relaxation, 0.33 eV is the correction for the cell's size, mostly for the ions' polarisation beyond it. The motion and its forces are only those within the cell. By the forces that set off that motion, the phonons' mean energy is 65 meV, and so the Huang–Rhys factor is 22. That makes the band 0.71 eV wide at half its height in the cold, and 0.77 eV at 300 K. The two states' parabolas cross 0.53 eV up, which is the classical barrier to capture without light. Any error in HSE06's gap passes into these energies.", "At a charge of −2 at least one starting structure didn't settle, or rearranged the whole cell, and is left out. (0/−1) lies inside r²SCAN's own conduction band, and is in the gap only if it really stays put while that edge moves to HSE06's.", "These further numbers aren't settled. Another state at a charge of −2 isn't counted, since the whole cell rearranged. If it is counted, then by r²SCAN's own states, at +4, +3, +2, +1, 0, −1 and −2, (0/−2) lies 0.27 eV below the conduction-band bottom.", "The remaining notes are on the crystal's structure and ground state.", "Learned potentials relaxed some other structures of this formula and put them higher, and DFT didn't calculate them, so one may still be lower."], "on_the_method": {"known_error": "This sort of defect wasn't checked systematically, but donors' levels deeper than 0.1 eV were 0.4 eV from measured ones on average, and anion vacancies' 0.6 eV; formation energies were 0.5 eV off for Schottky and Frenkel pairs, nearly all in halides, and a like calculation of neutral oxygen vacancies was 0.8 eV off."}}, "run_times": {"this_property": ["Our DFT code, r²SCAN single point (22 atoms, 40 k-points): 8 s on 4 vCPUs (Intel Xeon 6975P-C).", "Our DFT code, HSE06 single point with band energies (22 atoms, 24 k-points, bands at 3 k-points): 76 s on 16 vCPUs (AMD EPYC).", "Our DFT code, r²SCAN single point with band energies (22 atoms, 90 k-points, bands at 4 k-points): 5 s on 16 vCPUs (AMD EPYC).", "Our DFT code, r²SCAN DFPT Γ-point phonons, permittivity and Born charges with their ground state (22 atoms, 40 k-points, further k-points of its own for the field's response): 28 s on 16 vCPUs (AMD EPYC).", "pydefect, finite-size charge corrections, 30 runs: 2 to 3 s each on 4 vCPUs, summing to 67 s.", "Its runs, timed or not, include those on the perfect crystal, and any on an element, but not those behind its hull of competing phases."]}}